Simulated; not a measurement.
{"formula": "YCuHfS4", "space_group": "Imma", "property": "phonon spectrum", "method": {"name": "harmonic phonons by finite displacements in r²SCAN", "program": "The DFT code for the forces and phonopy 4.13 for the interpolation, with our own scripts for the force constants and sums", "known_error": "In our tests of r²SCAN on insulators without moments, the highest optical frequency at Γ, without any longitudinal shift, was typically 1.3% from the measured one (91 crystals) and the entropy at 298 K 1.2% (62), with nine in ten within about 6 and 4%, but one soft polar mode was 30% too low."}, "notes": ["The force constants are from frozen waves at 5 distinct wavevectors, on a superlattice that is at least 14 Å across.", "The sums over the modes are given whether or not the crystal survives to each temperature, and leave out anharmonicity and thermal expansion.", "An instability between the calculated wavevectors could be missed, as could a weak one to a uniform strain.", "The Debye temperature is that of a Debye spectrum with the same mean frequency, and can lie far from the usual one, which rests on the sound waves.", "The dispersion's lines are in the reciprocal axes of the conventional cell, and run from Γ up to the wave that doubles the primitive cell. A point with * is interpolated, which is least sure for the lowest branches, and can make a real mode imaginary. Without the LO–TO splitting, its longitudinal modes may be too low at ζ = 0, and any interpolated point is less sure.", "Wavevectors q are in the reciprocal axes of the conventional cell.", "The values leave out spin–orbit coupling.", "The remaining notes are on the crystal's structure and ground state.", "r²SCAN puts Cu's and Ag's filled d levels too high, so such a compound's gap is typically 0.6 to 1.1 eV too narrow, and can close."], "caution": "Some of these results are doubtful; see the notes after them.", "structure": {"cell": {"a": 7.431, "b": 7.594, "c": 10.681}, "sites": [["Y", "4a", 0, 0, 0], ["Cu", "4e", 0, 0.25, 0.6212], ["Hf", "4c", 0.25, 0.25, 0.25], ["S", "8h", 0, 0.0138, 0.2552], ["S", "8i", 0.244, 0.25, 0.4873]], "relaxed_in": "r²SCAN", "starting_structure": "a calculated one from the Alexandria database"}, "values": {"has_imaginary_modes": false, "highest_frequency_cm-1": 359, "optical_frequencies_at_gamma_cm-1": [53, 63, 64, 82, 82, 91, 95, 96, 106, 110, 115, 148, 154, 155, 179, 194, 210, 218, 218, 221, 222, 227, 229, 230, 232, 235, 257, 264, 265, 277, 283, 287, 297, 299, 314, 314, 327, 346, 356], "frequencies_at_zone_boundary_cm-1": {"q = (0, 1/2, 1/2)": [44, 46, 57, 72, 73, 79, 82, 89, 89, 94, 103, 110, 118, 135, 140, 143, 158, 165, 175, 205, 217, 227, 228, 229, 231, 239, 240, 248, 257, 258, 272, 276, 290, 294, 296, 296, 306, 308, 314, 322, 347, 351], "q = (1/2, 0, 1/2)": [47, 49, 52, 61, 68, 78, 90, 94, 98, 102, 104, 109, 119, 130, 132, 148, 152, 187, 206, 209, 211, 224, 227, 228, 232, 239, 242, 250, 254, 262, 264, 270, 283, 288, 292, 300, 302, 304, 330, 330, 335, 359], "q = (0, 0, 1)": [48, 56, 58, 71, 78, 79, 84, 92, 94, 100, 103, 118, 122, 128, 136, 143, 146, 164, 188, 210, 223, 228, 231, 232, 243, 245, 245, 248, 258, 259, 266, 267, 285, 285, 299, 304, 310, 310, 320, 321, 340, 345], "q = (1/2, 1/2, 0)": [57, 57, 64, 64, 78, 78, 90, 90, 100, 100, 107, 107, 127, 127, 134, 134, 167, 167, 209, 209, 220, 220, 230, 230, 235, 235, 250, 250, 254, 254, 278, 278, 288, 288, 296, 296, 303, 303, 324, 324, 342, 342]}, "dispersion_cm-1": {"(ζ, 0, 0)": {"ζ = 0": [0, 0, 0, 53, 63, 64, 82, 82, 91, 95, 96, 106, 110, 115, 148, 154, 155, 179, 194, 210, 218, 218, 221, 222, 227, 229, 230, 232, 235, 257, 264, 265, 277, 283, 287, 297, 299, 314, 314, 327, 346, 356], "ζ = 1/2*": [44, 57, 59, 65, 75, 82, 86, 86, 90, 105, 106, 110, 117, 120, 140, 147, 157, 192, 203, 215, 215, 226, 227, 227, 231, 239, 242, 248, 252, 254, 261, 276, 285, 287, 289, 300, 305, 306, 326, 329, 337, 356], "ζ = 1": [48, 56, 58, 71, 78, 79, 84, 92, 94, 100, 103, 118, 122, 128, 136, 143, 146, 164, 188, 210, 223, 228, 231, 232, 243, 245, 245, 248, 258, 259, 266, 267, 285, 285, 299, 304, 310, 310, 320, 321, 340, 345]}, "(0, ζ, 0)": {"ζ = 0": [0, 0, 0, 53, 63, 64, 82, 82, 91, 95, 96, 106, 110, 115, 148, 154, 155, 179, 194, 210, 218, 218, 221, 222, 227, 229, 230, 232, 235, 257, 264, 265, 277, 283, 287, 297, 299, 314, 314, 327, 346, 356], "ζ = 1/2*": [48, 61, 65, 70, 72, 75, 83, 84, 93, 94, 101, 110, 113, 132, 139, 146, 162, 164, 173, 217, 221, 222, 229, 233, 234, 236, 239, 247, 257, 257, 267, 278, 280, 293, 296, 302, 304, 308, 314, 323, 343, 352], "ζ = 1": [48, 56, 58, 71, 78, 79, 84, 92, 94, 100, 103, 118, 122, 128, 136, 143, 146, 164, 188, 210, 223, 228, 231, 232, 243, 245, 245, 248, 258, 259, 266, 267, 285, 285, 299, 304, 310, 310, 320, 321, 340, 345]}, "(0, 0, ζ)": {"ζ = 0": [0, 0, 0, 53, 63, 64, 82, 82, 91, 95, 96, 106, 110, 115, 148, 154, 155, 179, 194, 210, 218, 218, 221, 222, 227, 229, 230, 232, 235, 257, 264, 265, 277, 283, 287, 297, 299, 314, 314, 327, 346, 356], "ζ = 1/2*": [37, 40, 60, 62, 62, 71, 80, 90, 93, 95, 96, 99, 120, 124, 147, 151, 152, 168, 200, 210, 223, 224, 225, 229, 229, 234, 239, 239, 242, 261, 261, 264, 279, 286, 293, 301, 302, 316, 317, 325, 345, 353], "ζ = 1": [48, 56, 58, 71, 78, 79, 84, 92, 94, 100, 103, 118, 122, 128, 136, 143, 146, 164, 188, 210, 223, 228, 231, 232, 243, 245, 245, 248, 258, 259, 266, 267, 285, 285, 299, 304, 310, 310, 320, 321, 340, 345]}}, "density_of_states": {"bin_width_cm-1": 20, "percent_of_modes": [0, 1, 5, 9, 9, 7, 5, 5, 2, 2, 6, 12, 9, 5, 9, 6, 5, 4]}, "mean_frequency_cm-1": 196, "mean_frequency_by_element_cm-1": {"Y": 154, "Cu": 103, "Hf": 109, "S": 251}, "debye_temperature_of_the_mean_frequency_K": 376, "widest_gap_cm-1": 0, "zero_point_energy_meV_per_atom": 36.5, "vibrational_free_energy_meV_per_atom": {"50 K": 36, "100 K": 32, "200 K": 15, "298 K": -12, "600 K": -138, "1000 K": -364}, "vibrational_entropy_J_per_K_mol_atoms": {"50 K": 3.4, "100 K": 10.2, "200 K": 22.3, "298 K": 31.1, "600 K": 47.7, "1000 K": 60.3}, "isochoric_heat_capacity_J_per_K_mol_atoms": {"50 K": 6.3, "100 K": 13.7, "200 K": 20.7, "298 K": 22.9, "600 K": 24.4, "1000 K": 24.7}, "isochoric_specific_heat_at_298_K_J_per_g_K": 0.348, "mean_on_site_force_constant_N_per_m": {"Y": 158, "Cu": 46, "Hf": 167, "S": 128}, "rms_displacement_along_one_axis_at_298_K_Å": {"Y": 0.094, "Cu": 0.122, "Hf": 0.085, "S": 0.088}, "rms_displacement_along_one_axis_at_0_K_Å": {"Y": 0.041, "Cu": 0.054, "Hf": 0.034, "S": 0.05}, "rms_displacement_by_axis_at_298_K_Å": {"Y": {"a": 0.098, "b": 0.087, "c": 0.096}, "Cu": {"a": 0.105, "b": 0.144, "c": 0.114}, "Hf": {"a": 0.081, "b": 0.092, "c": 0.082}, "S": {"a": 0.085, "b": 0.091, "c": 0.087}}}, "ground_state": {"method": "r²SCAN", "program": "dft", "energy_above_hull_meV_per_atom": 10, "magnetic_order": "none"}, "notes_on_the_results": {"notes": ["With so small a gap the electrons are smeared by 0.15 eV, as a metal's are, which can put some of them across it.", "The band gap in r²SCAN is too small for Born charges, so the LO–TO splitting is left out near Γ, and the top of each band of modes may be too low. So may the highest frequency, and any gap between the bands may be too wide or not be real.", "The zone's boundary is listed only where a wave doubles the cell. The softest mode there has 58% of its kinetic energy on Hf, 19% on S and 17% on Y, and moves the atoms mostly along a.", "The spectrum has no gap wider than 6 cm⁻¹."]}, "run_times": {"this_property": ["r²SCAN single point (14 atoms, 128 k-points): 27 s on 4 vCPUs (AMD EPYC).", "r²SCAN single point, 66 runs: from 16 s (14 atoms, 128 k-points) to 56 s (28 atoms, 64 k-points) on 16 vCPUs, summing to 38 min.", "phonopy, phonon spectrum and thermal properties from given force constants (14 atoms): 2 s on 4 vCPUs (AMD EPYC).", "phonopy, phonon density of states from given force constants (14 atoms): 1 s on 4 vCPUs (AMD EPYC).", "phonopy, phonon dispersion from given force constants (14 atoms): 2 s on 4 vCPUs (AMD EPYC).", "Together these used 10 vCPU-hours."]}}